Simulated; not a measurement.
{"formula": "Sc9Ni5Ge8", "space_group": "Immm", "property": "relaxed structure and formation energy", "method": {"name": "r²SCAN", "program": "dft", "known_error": "On alloys and other crystals with few anions or none in our tests, it missed measured formation enthalpies by 0.05 eV per atom and volumes by 1.5% on average. Its competing phases and elements may have used one too. Put on one zero, their energies agreed within 0.13 meV per atom in nine of ten, but about one magnetic run in fifty ended in another state."}, "notes": ["A learned potential took the relaxation's first steps, and DFT finished it. No distortion of lower symmetry was looked for, except any that an order of spins or orbitals brings, so the crystal may be unstable against one.", "The hull is built from a list of measured and predicted phases of these elements, in the same method. Most of those were relaxed by a learned potential and then loosely by DFT, which in a few left the potential's cell as it was.", "In our tests the cohesive energies of 22 transition metals missed by 0.4 eV per atom on average, and a compound carries its elements' errors in proportion.", "The states at the Fermi level are averaged over about 0.1 eV.", "A label such as Sc1 counts that element's sites, in the structure's order.", "The formation energy is relative to hcp Sc (ferromagnetic in r²SCAN, unlike the real metal; the moments lower it by about 40 meV per atom), ferromagnetic fcc Ni and diamond Ge.", "Our list of phases has no other structure of this formula, so none was compared."], "structure": {"cell": {"a": 3.926, "b": 8.983, "c": 21.049}, "sites": [["Sc", "2a", 0, 0, 0], ["Sc", "4j", 0.5, 0, 0.2253], ["Sc", "4j", 0.5, 0, 0.3884], ["Sc", "8l", 0, 0.2995, 0.4145], ["Ni", "2c", 0.5, 0.5, 0], ["Ni", "8l", 0, 0.2261, 0.1946], ["Ge", "4g", 0, 0.3223, 0], ["Ge", "4i", 0, 0, 0.1323], ["Ge", "8l", 0, 0.1402, 0.305]], "relaxed_in": "r²SCAN", "before_relaxation": {"source": "a calculated one from the Materials Project", "space_group": "Immm", "cell": {"a": 3.923, "b": 9.074, "c": 20.987}, "sites": [["Sc", "2a", 0, 0, 0], ["Sc", "4j", 0.5, 0, 0.2277], ["Sc", "4j", 0.5, 0, 0.3924], ["Sc", "8l", 0, 0.3054, 0.4147], ["Ni", "2c", 0.5, 0.5, 0], ["Ni", "8l", 0, 0.2251, 0.1956], ["Ge", "4g", 0, 0.3127, 0], ["Ge", "4i", 0, 0, 0.1336], ["Ge", "8l", 0, 0.1378, 0.3086]]}}, "values": {"formation_energy_eV_per_atom": -0.814, "energy_above_hull_meV_per_atom": 61, "cohesive_energy_eV_per_atom": 4.93, "band_gap_eV": 0.0, "states_at_fermi_level_per_eV_per_atom": 0.46, "unenhanced_sommerfeld_coefficient_mJ_per_K2_per_mol_of_atoms": 1.09, "density_g_per_cm3": 5.72, "volume_Å3_per_atom": 16.87, "magnetic_order": "none", "dimensions_of_bonding": 3, "is_polar": false, "nearest_neighbours_Å": {"Ni–Ge": 2.3, "Sc–Ge": 2.71}, "neighbours": {"Sc1": "4 Ge (2 at 2.78 and 2 at 2.89 Å) and 8 Sc at 3.21 Å [distorted cuboctahedron]", "Sc2": "6 Ge (2 at 2.77 and 4 at 2.87 Å), 6 Ni (4 at 2.90 and 2 at 2.98 Å) and 3 Sc (1 at 3.43 and 2 at 3.45 Å) [2 more Ge at 3.29 Å]", "Sc3": "6 Ge (2 at 2.84 and 4 at 2.92 Å), 4 Ni (2 at 3.02 and 2 at 3.06 Å) and 5 Sc (4 at 3.38 and 1 at 3.43 Å)", "Sc4": "5 Ge (1 at 2.71, 2 at 2.84 and 2 at 2.88 Å), 3 Ni (2 at 3.03 and 1 at 3.24 Å) and 7 Sc at 3.21 to 3.60 Å", "Ni1": "4 Ge at 2.53 Å and 8 Sc (4 at 3.06 and 4 at 3.24 Å)", "Ni2": "4 Ge (2 at 2.30, 1 at 2.42 and 1 at 2.45 Å) and 6 Sc at 2.90 to 3.03 Å", "Ge1 and Ge2": "2 Ni at 2.42 to 2.53 Å (Ni–Ge–Ni 102 to 114°) and 7 Sc at 2.77 to 2.89 Å", "Ge3": "3 Ni (2 at 2.30 and 1 at 2.45 Å), 1 Ge at 2.52 Å and 5 Sc (1 at 2.71, 2 at 2.87 and 2 at 2.92 Å)"}, "shortest_distances_of_other_pairs_Å": {"Ni–Ni": 3.08}, "lowest_mixture_of_other_formulas": [{"formula": "ScNiGe", "space_group": "Pnma", "share_of_atoms": 0.682, "formation_energy_eV_per_atom": -0.849, "structure_is_from": "the Materials Project"}, {"formula": "Sc4Ge3", "space_group": "I-43d", "share_of_atoms": 0.318, "formation_energy_eV_per_atom": -0.928, "structure_is_from": "OQMD"}], "energy_above_that_mixture_meV_per_atom": 61}, "notes_on_the_results": {"notes": ["The relaxed crystal is itself among the listed phases, one from the Materials Project, and the Materials Project or the COD lists a sample in its space group.", "No lower state came from starting with parallel spins."]}, "run_times": {"relaxation_and_ground_state": ["The learned potential PET-OMat, first guess at the structure, which DFT may not use (22 atoms): 13 s on 4 vCPUs (Intel Xeon).", "r²SCAN single point, 2 runs (22 atoms): 32 s (96 k-points, light settings) and 73 s (36 k-points, spin-polarised) on 4 vCPUs (AMD EPYC).", "r²SCAN single point, 3 runs (22 atoms): from 17 s (96 k-points, spin-polarised, light settings) to 23 s (320 k-points) on 16 vCPUs (AMD EPYC), summing to 63 s.", "r²SCAN relaxation (22 atoms, 120 k-points, 5 steps): 24 s on 16 vCPUs (AMD EPYC).", "r²SCAN single point with band energies (22 atoms, 120 k-points, bands at 137 k-points): 31 s on 16 vCPUs (AMD EPYC).", "Together these used 39 vCPU-minutes."]}}